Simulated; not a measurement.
{"formula": "RuMo2Se4", "space_group": "P-1", "property": "point defect", "of": {"defect": "F on Se's site", "site": ["Se", "2i", 0.2769, 0.7873, 0.7835]}, "method": {"name": "HSE06 supercell at one k-point, with the atoms held where r²SCAN left them after a search in PBEsol, and corrected for its size", "program": "VASP 6.6.1, with our DFT code for the band gap and the permittivities, our DFT code for the step to the valence-band top, and pydefect 0.10.1 for the correction", "known_error": "Twenty donors' levels were 0.13 eV from measured ones on average, but the eight deeper than 0.1 eV were 0.3 off and the worst 1.2. Any check of this hybrid's levels against measurement, here or in the notes, used r²SCAN's step from the supercell's highest filled level to the valence-band top. None was repeated with the hybrid's own step, which is used here. That step is calculated in our DFT code, and is taken to be the same in VASP."}, "notes": ["Only the nearest neighbours are listed, so longer bonds may be left out."], "caution": "Some of these results are doubtful; see the notes after them.", "structure": {"cell": {"a": 6.705, "b": 6.709, "c": 6.814, "alpha": 92.14, "beta": 94.38, "gamma": 94.02}, "sites": [["Ru", "2i", 0.0504, 0.4108, 0.238], ["Mo", "2i", 0.0845, 0.7625, 0.448], ["Mo", "2i", 0.2633, 0.4589, 0.5906], ["Se", "2i", 0.1222, 0.285, 0.8825], ["Se", "2i", 0.2304, 0.1311, 0.3809], ["Se", "2i", 0.2769, 0.7873, 0.7835], ["Se", "2i", 0.3705, 0.6265, 0.2716]], "relaxed_in": "r²SCAN", "starting_structure": "a calculated one from the Materials Project"}, "values": {"host_band_gap_eV": 0.91, "stable_charges": [1, 0], "further_charges_may_be_stable": true, "transition_levels": [{"charges": "+1/0", "above_valence_band_eV": 0.58, "below_conduction_band_eV": 0.33}]}, "ground_state": {"method": "r²SCAN", "program": "our DFT code", "energy_above_hull_meV_per_atom": 0, "magnetic_order": "none"}, "notes_on_the_results": {"notes": ["Charges from +1 to −1 were calculated, in a supercell of 56 atoms whose images lie 10.9 Å apart. There, at one mean-value k-point, away from Γ, VASP relaxed 13 defect structures with PBEsol, and then, with r²SCAN, the best at each charge that the defect held. A relaxation stops, often at its first step in the second functional, once it is predicted to gain under 4 meV more in the first or 8 meV in the second, and that gain is counted. One that runs out of steps may have up to 50 meV left. The size correction (after Kumagai and Oba) uses a static permittivity of 13.6 to 18.0 by axis. Of three sites it is on the one that is lowest at a charge of +1, by 0.42 and 0.50 eV in PBEsol. Its other charges were started only there, and on another site its levels may differ. Of the four sites that Se has, only three were calculated.", "VASP then ran HSE06 on three of the defect's structures and on the perfect cell, with the atoms held. Those are the states that were stable in r²SCAN or might become so, and the hybrid hasn't tested any other charge. The valence-band top is the perfect cell's highest level, moved by HSE06's own step from its k-point to the true top, and the gap of 0.9 eV is HSE06's by our DFT code. The step from the perfect cell's highest filled level to the valence-band top is 0.27 eV, by two HSE06 runs in our DFT code on r²SCAN's structures: the perfect supercell at its one k-point, and the crystal's own cell on a k-mesh. Having only one k-point shifts that level, usually downwards through the exact exchange, and counting the step from it cancels that error.", "As the Fermi level rises through the gap, the defect's charge goes from +1 to 0. (+1/0) lies 0.58 eV above the valence-band top and 0.33 eV below the conduction-band bottom. No negative state was found to be stable in the gap (though the crossing (0/−1) lies only 0.35 eV inside the conduction band).", "At a charge of +1, it has 2 Mo at 2.20 Å and 1 Ru at 2.24 Å, where Se had 1 Ru at 2.48 Å and 2 Mo at 2.52 Å, and lies 0.4 Å off the site. At a charge of 0, with one unpaired electron and 69% of the atoms' spin on one Ru, it has 2 Mo at 2.16 Å, where Se had 1 Ru at 2.48 Å and 2 Mo at 2.52 Å (of which 1 Ru is now 2.71 Å away), and lies 0.6 Å off the site.", "At a charge of −1 the extra electrons spread widely from each of the search's usual starting structures that settled in PBEsol, whose conduction band lies too low. So four distorted starting structures were relaxed again at a k-point where that band lies 0.21 eV higher. None gave a settled structure with those electrons localised in the gap. A DX centre isn't ruled out.", "The remaining notes are on the crystal's structure and ground state.", "At its size, the gap in r²SCAN is typically 20 to 40% too narrow, by our tests, and can be under half the real one."]}, "run_times": {"this_property": ["Our DFT code, r²SCAN single point (14 atoms, 36 k-points): 13 s on 4 vCPUs (AMD EPYC).", "Our DFT code, HSE06 single point with band energies (14 atoms, 48 k-points, bands at 1 k-point): 6.0 min on 16 vCPUs (AMD EPYC).", "Our DFT code, HSE06 single point (14 atoms, 48 k-points): 3.4 min on 16 vCPUs (Intel Xeon).", "Our DFT code, r²SCAN single point with band energies (14 atoms, 72 k-points, bands at 4 k-points): 12 s on 16 vCPUs (Intel Xeon).", "Our DFT code, r²SCAN DFPT Γ-point phonons, permittivity and Born charges with their ground state (14 atoms, 128 k-points, further k-points of its own for the field's response): 6.6 min on 16 vCPUs (AMD EPYC).", "pydefect, finite-size charge corrections, 14 runs: 2 to 3 s each on 4 vCPUs (AMD EPYC), summing to 39 s.", "Our DFT code, HSE06 single point of the perfect supercell for the step to the valence-band top (56 atoms, 1 k-point): 16 s on 16 vCPUs (Intel Xeon).", "Our DFT code, HSE06 single point with band edges for the step to the valence-band top (14 atoms, 64 k-points): 59 s on 16 vCPUs (Intel Xeon).", "Its runs, timed or not, include those on the perfect crystal, and the semilocal search for the defect's structures."]}}